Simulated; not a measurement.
{"formula": "Sc2HfRh", "space_group": "Cmcm", "property": "Bader charges", "method": {"name": "r²SCAN, with Bader's analysis of the density", "program": "our DFT code", "known_error": "In our tests on over 100 crystals, our DFT code's and VASP's mean charges of an element differed by 0.01 e in the median, and by about 0.3 e at most, in perchlorates, where our DFT code's match a calculation with all the electrons."}, "notes": ["A Bader charge is not an oxidation state: in a salt it's usually smaller, and in an alloy it also counts how the atoms share the space.", "Our own script averages the atoms' charges, and gives any maximum of the density on a bond between two like atoms of a non-metal or metalloid to those atoms.", "Electrons between the atoms, as in an electride, count as an atom's unless the density has a maximum there.", "The values leave out spin–orbit coupling."], "structure": {"cell": {"a": 3.353, "b": 11.159, "c": 8.887}, "sites": [["Sc", "8f", 0, 0.1325, 0.0646], ["Hf", "4c", 0, 0.4346, 0.25], ["Rh", "4c", 0, 0.7509, 0.25]], "relaxed_in": "r²SCAN", "starting_structure": "a calculated one from the Alexandria database"}, "values": {"mean_charges_e": {"Sc": 1.33, "Hf": -0.1, "Rh": -2.56}, "mean_basin_volumes_Å3": {"Sc": 13.0, "Hf": 27.1, "Rh": 30.0}}, "ground_state": {"method": "r²SCAN", "program": "our DFT code", "energy_above_hull_meV_per_atom": 73, "magnetic_order": "none"}, "run_times": {"this_property": ["Our DFT code, r²SCAN single point with Bader charges (8 atoms, 576 k-points): 37 s on 4 vCPUs (AMD EPYC)."]}}